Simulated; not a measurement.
{"formula": "YTe", "space_group": "P-6m2", "property": "electric field gradients and quadrupole couplings", "method": {"name": "r²SCAN+rVV10", "program": "dft", "known_error": "In our tests on 74 crystals, none a known magnet or with a U, 83 quadrupole couplings lay typically 10% from the measured ones, but small ones can be far off, and in four salts with nearly degenerate d orbitals Fe's Mössbauer splittings were mostly 1.6 to 3 times too large."}, "notes": ["The gradients are for atoms at rest. Vzz is the tensor's principal value of largest size.", "Spin–orbit coupling is left out, which can move the gradients at and beside Te. In our tests it moved some heavy elements' by next to nothing, and Bi's in Bi₂Se₃ by over half.", "The gradients are those of the magnetic state, whose order, uneven filling of the orbitals or slight distortion can give a site a gradient or an asymmetry that the structure's symmetry forbids. Where it makes a site's atoms differ, the largest is given.", "The remaining notes are on the crystal's structure and ground state.", "r²SCAN+rVV10 can give a metal moments that are too large, or that the real one lacks, and can choose the wrong order."], "caution": "Some of these results are doubtful; see the notes after them.", "structure": {"cell": {"a": 4.088, "c": 4.048}, "sites": [["Y", "1a", 0, 0, 0], ["Te", "1d", "1/3", "2/3", 0.5]], "relaxed_in": "r²SCAN+rVV10", "starting_structure": "a calculated one from the Alexandria database"}, "values": {"sites": {"Y": {"Vzz_1e21_V_per_m2": -2.08, "asymmetry": 0.0}, "Te": {"Vzz_1e21_V_per_m2": 5.12, "asymmetry": 0.0, "Vzz_axis": "along c"}}}, "ground_state": {"method": "r²SCAN+rVV10", "program": "dft", "energy_above_hull_meV_per_atom": 9, "magnetic_order": "ferromagnetic"}, "notes_on_the_results": {"notes": ["By Löwdin's projections, Te's p orbital along the axis of Vzz holds 1.50 electrons, and the two across it 1.53 each on average. These counts move charge from anions to cations, so they compare only between sites with like neighbours, and to about 0.03 electron. In our tests an imbalance of under 0.2 electron followed the gradient poorly.", "At Y, a coarser mesh of k-points may change the gradient by up to a quarter, or by 0.04 × 10²¹ V/m² where it is small.", "The remaining notes are on the crystal's structure and ground state.", "The crystal lies 9 meV per atom above another structure of this formula, one built by analogy with a form of ScTe, in space group P6_3/mmc."]}, "run_times": {"this_property": ["r²SCAN+rVV10 single point with electric field gradients (2 atoms, 20,412 k-points, spin-polarised): 58 s on 16 vCPUs (Intel Xeon).", "r²SCAN+rVV10 single point with electric field gradients (2 atoms, 20×20×20 k-mesh, spin-polarised): 97 s on 4 vCPUs (Intel Xeon).", "r²SCAN+rVV10 single point (2 atoms, 16×16×16 k-mesh, spin-polarised): 70 s on 4 vCPUs (Intel Xeon).", "Together these used 27 vCPU-minutes."]}}